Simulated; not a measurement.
{"formula": "CsDyS4", "space_group": "P4/nbm", "property": "point defect", "of": {"defect": "S vacancy"}, "method": {"name": "DD-RSH-CAM supercell at one k-point, with the atoms held where r²SCAN+rVV10 left them after a search in PBEsol, and corrected for its size", "program": "VASP 6.6.1, with our DFT code for the band gap and the permittivities, and pydefect 0.10.1 for the correction", "known_error": "Seven anion vacancies' levels were 0.2 eV from measured ones on average."}, "notes": ["Charges from +2 to −2 were calculated, in a supercell of 48 atoms whose images lie 11.9 Å apart. There, at one mean-value k-point, away from Γ, VASP relaxed eight defect structures with PBEsol, and then, with r²SCAN+rVV10, the best at each charge that the defect held. A relaxation stops, often at its first step in the second functional, once it is predicted to gain under 4 meV more in the first or 8 meV in the second, and that gain is counted. One that runs out of steps may have up to 50 meV left. The size correction (after Kumagai and Oba) uses a static permittivity of 7.0 to 10.0 by axis.", "Only the nearest neighbours are listed, so longer bonds may be left out.", "The remaining notes are on the crystal's structure and ground state.", "Dy is calculated as trivalent, with its 4f electrons held in the core, so their moment and levels are left out. Its PAW file is pslibrary's, regenerated with an added f projector that was set by agreement with VASP.", "The gap in r²SCAN+rVV10 is typically 20 to 30% too narrow, by our tests."], "caution": "Some of these results are doubtful; see the notes after them.", "values": {"host_band_gap_eV": 2.53, "stable_charges": [0, -2], "transition_levels": [{"charges": "0/-2", "above_valence_band_eV": 2.02, "below_conduction_band_eV": 0.52}]}, "structure": {"origin_choice": 2, "cell": {"a": 5.931, "c": 8.568}, "sites": [["Cs", "2a", 0.25, 0.25, 0], ["Dy", "2b", 0.25, 0.25, 0.5], ["S", "8m", 0.1245, 0.8755, 0.3125]], "relaxed_in": "r²SCAN+rVV10", "starting_structure": "a calculated one from the Alexandria database"}, "ground_state": {"method": "r²SCAN+rVV10", "program": "our DFT code", "energy_above_hull_meV_per_atom": 2, "magnetic_order_without_4f_moments": "none"}, "notes_on_the_results": {"notes": ["VASP then ran DD-RSH-CAM on three of the defect's structures and on the perfect cell, with the atoms held. Those are the states that were stable in r²SCAN or might become so, and the hybrid hasn't tested any other charge. The valence-band top is the perfect cell's highest level, moved by r²SCAN's step from its k-point to the true top, and the gap of 2.5 eV is DD-RSH-CAM's by our DFT code. The 4f electrons of Dy are held in the core, so any band edge, level or trapping that they would bring is left out. DD-RSH-CAM's share of exact exchange falls from 100% at short range to 19% at long range, which is the inverse of the crystal's electronic permittivity, and is half way between at 0.4 Å.", "As the Fermi level rises through the gap, the defect's charge goes from 0 to −2. (0/−2) lies 2.02 eV above the valence-band top and 0.52 eV below the conduction-band bottom. It takes more than one electron at once (negative U), and there the charge −1 lies 0.11 eV higher. No positive state was found to be stable in the gap.", "Counting from the valence-band top, the study from r²SCAN+rVV10's energies, in HSE06's gap of 2.0 eV, has (0/−1) at 1.54 eV; (−1/−2) at 1.58 eV. That puts (0/−1) 0.45 eV and (−1/−2) 0.42 eV below HSE06's conduction-band bottom.", "At a charge of 0, its nearest S (at first 2.11 Å away) moves about 0.45 Å inwards. At a charge of −2, one S atom nearby moves 1.0 Å, to lie between two empty sites, and then has 4 Dy at 3.05 to 3.34 Å and 4 S at 3.09 to 3.43 Å.", "In the study in r²SCAN, the last electron at a charge of −2 is bound hardly more deeply, if at all, than one that traps itself in the perfect crystal, which gains 0.57 eV with its self-interaction avoided. So it may belong or pass to the host, and that charge may not be stable."]}, "run_times": {"this_property": ["Our DFT code, r²SCAN DFPT permittivity and Born charges with their ground state (12 atoms, 64 k-points, 64-point k-mesh for the field's response in a reduced basis, 672-point k-mesh for the sum of the electric susceptibility): 2.2 min on 16 vCPUs (Intel Xeon).", "Our DFT code, RPA@r²SCAN dielectric matrix at one q-point with its ground state (12 atoms, 2 k-points, 1,257 empty bands, 150 eV screening cutoff): 22 s on 16 vCPUs (AMD EPYC).", "Our DFT code, DD-RSH-CAM single point (12 atoms, 64 k-points): 3.1 min on 16 vCPUs (Intel Xeon).", "Our DFT code, DD-RSH-CAM's screened stand-in single point with band energies (12 atoms, 64 k-points, bands at 1 k-point): 3.2 min on 16 vCPUs (Intel Xeon).", "Our DFT code, r²SCAN single point, 2 runs (12 atoms): 5 s (36 k-points) and 10 s (150 k-points) on 4 vCPUs (AMD EPYC).", "Our DFT code, r²SCAN single point with band energies (12 atoms, 36 k-points, bands at 65 k-points): 7 s on 16 vCPUs (AMD EPYC).", "Our DFT code, r²SCAN single point with band energies, 2 runs (12 atoms): 7 s (36 k-points, bands at 17 k-points) and 8 s (64 k-points, bands at 4 k-points) on 4 vCPUs (AMD EPYC).", "Our DFT code, HSE06 single point with band energies (12 atoms, 64 k-points, bands at 1 k-point): 84 s on 16 vCPUs (AMD EPYC).", "Our DFT code, r²SCAN DFPT Γ-point phonons, permittivity and Born charges with their ground state (12 atoms, 64 k-points, 64-point k-mesh for the field's response in a reduced basis, 672-point k-mesh for the sum of the electric susceptibility): 3.4 min on 16 vCPUs (AMD EPYC).", "pydefect, finite-size charge corrections, 11 runs: 2 to 3 s each on 4 vCPUs, summing to 26 s.", "Its runs, timed or not, include those on the perfect crystal, and the semilocal search for the defect's structures."]}}